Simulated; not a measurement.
{"formula": "Ca2In4Bi3", "space_group": "C2/m", "property": "electric field gradients and quadrupole couplings", "method": {"name": "r²SCAN+rVV10", "program": "dft", "known_error": "In our tests on 74 crystals, 83 quadrupole couplings of various elements lay typically 10% from the measured ones, and within 25% four times in five, though small ones can be far off."}, "notes": ["The gradients are for atoms at rest. Vzz is the tensor's principal value of largest size. A coupling is the size of eQVzz/h, for the isotope's tabulated quadrupole moment Q (Stone, IAEA, INDC(NDS)-0833, 2021, and for Bi arXiv:2503.19488). A site's number counts its element's sites in the structure's order. The gradients are calculated with harder PAW data than usual, which can change the gradients at elements other than Bi by about a tenth.", "Spin–orbit coupling is left out, which can move the gradients at and beside In and Bi. In our tests it moved some heavy elements' by next to nothing, and Bi's in Bi₂Se₃ by over half.", "At Ca, In1 and In2, a coarser mesh of k-points may change the gradient by up to a quarter, or by 0.04 × 10²¹ V/m² where it is small."], "structure": {"cell": {"a": 11.863, "b": 4.31, "c": 11.077, "beta": 115.85}, "sites": [["Ca", "4i", 0.3388, 0, 0.773], ["In", "4i", 0.0332, 0, 0.6876], ["In", "4i", 0.3283, 0, 0.0962], ["Bi", "2a", 0, 0, 0], ["Bi", "4i", 0.3519, 0, 0.4761]], "relaxed_in": "r²SCAN+rVV10", "starting_structure": "a calculated one from the Alexandria database"}, "values": {"sites": {"Ca": {"Vzz_1e21_V_per_m2": -0.8, "asymmetry": 0.08, "isotope": "43Ca", "quadrupole_coupling_size_MHz": 0.784, "highest_NQR_line_MHz": 0.168}, "In1": {"Vzz_1e21_V_per_m2": 5.89, "asymmetry": 0.5, "isotope": "115In", "quadrupole_coupling_size_MHz": 110, "highest_NQR_line_MHz": 17.9}, "In2": {"Vzz_1e21_V_per_m2": 6.46, "asymmetry": 0.62, "isotope": "115In", "quadrupole_coupling_size_MHz": 121, "highest_NQR_line_MHz": 19.5}, "Bi1": {"Vzz_1e21_V_per_m2": 71.6, "asymmetry": 0.19, "Vzz_axis": "at 87° to its shortest bond (to Ca)", "isotope": "209Bi", "quadrupole_coupling_size_MHz": 731, "highest_NQR_line_MHz": 121}, "Bi2": {"Vzz_1e21_V_per_m2": -46.8, "asymmetry": 0.7, "Vzz_axis": "at 50° to its shortest bond (to In)", "isotope": "209Bi", "quadrupole_coupling_size_MHz": 478, "highest_NQR_line_MHz": 76.4}}}, "ground_state": {"method": "r²SCAN+rVV10", "program": "dft", "energy_above_hull_meV_per_atom": 100, "magnetic_order": "none"}, "notes_on_the_results": {"notes": ["By Löwdin's projections, Bi1's p orbital along the axis of Vzz holds 0.92 electrons, and the two across it 1.26 each on average; Bi2's p orbital along the axis of Vzz holds 1.23 electrons, and the two across it 1.02 each on average. These counts move charge from anions to cations, so they compare only between sites with like neighbours, and to about 0.03 electron. In our tests such counts followed large changes of a gradient, but not always those of about 10%."]}, "run_times": {"this_property": ["r²SCAN+rVV10 single point with electric field gradients, 2 runs (9 atoms, 800 eV cutoff): 78 s (810 k-points) and 1.9 min (1,680 k-points) on 16 vCPUs (AMD EPYC).", "r²SCAN+rVV10 single point (9 atoms, 400 k-points): 20 s on 16 vCPUs (AMD EPYC).", "Together these used 57 vCPU-minutes."]}}